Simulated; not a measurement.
{"material": "AlN with B on 16.7% of the cation sites, with the dopants filling adjacent basal planes in turn, stress-free", "series": ["AlN with 8 B on cation sites, in a cell of 48 formula units, stress-free: the dopants' arrangement changes", "AlN with 8 X on cation sites, in a cell of 48 formula units, with the dopants filling adjacent basal planes in turn, stress-free: the element X changes", "AlN with n B on cation sites, in a cell of 48 formula units, with the dopants filling adjacent basal planes in turn, stress-free: the number n changes"], "method": "Plane-wave PAW DFT in our DFT code, with static nuclei, in a neutral periodic cell of 48 formula units, Al40B8N48. Structures were searched with the learned potential PET-MAD, which also proposed the steps, and relaxed on r²SCAN+rVV10's forces at the k-point (¼, ¼, ¼). Values in r²SCAN, PBEsol and LDA are each relaxed again in that functional, on its own lattice, and HSE06's are single points on the r²SCAN+rVV10 structures. Energies, gaps and charges are taken on four k-points that include Γ, after a search for lower electronic states, which also tries spin in the main method, and in the others if the gap is narrow. A gap is between the last filled and the first empty level there, a defect's included. The smooth cutoff is centred at 570 eV, or 510 eV in HSE06. The cell's size and c/a are free, and it keeps its hexagonal or cubic shape. Coordinations are Hoppe's effective ones, with their weighted bond lengths. The layered structure is the wurtzite's own cell, relaxed with each column's mean buckling held at zero, so it needn't be a minimum. Rock salt and zinc blende have a quasi-random arrangement of their own. Two cells' levels are lined up by the mean electrostatic potential at their N atoms. There is no vibrational, surface or interface energy.", "known_errors": ["The checks against measurements give mean differences, for r²SCAN+rVV10 unless another method is named. Our marks were set beforehand. A value's is in brackets, and changes between compositions or stresses have to be within 50% of their size, with 80% going the right way.", "The lattice constant a, against AlScN and GaScN films: 0.8% off on 13 values (mark 1%); the changes are 31% off; 9 of 9 go the right way. This met our marks.", "The ratio c/a, against AlScN, AlBN, GaScN and ZnMgO films: 0.9% off on 20 values (mark 1.5%); the changes are 33% off; 12 of 12 go the right way. This met our marks.", "The HSE06 gap, against AlScN, AlBN, AlYN and ZnMgO films: 12% off on 13 values (mark 10%); the changes are 39% off; 7 of 8 go the right way. This missed our marks.", "The dopant's share past which rock salt is lower than wurtzite, against where it first appears in films: 33% off on 4 values (mark 25%). This missed our marks. It's 49% against 35 to 40% in AlScN, 37% against 58% in ZnMgO, and 19% against 30% in AlCrN.", "Other dopants weren't checked, nor the effects of vacancies or strain.", "VASP's r²SCAN+rVV10 differs by 1% on 7 energies (of 339 meV per formula unit on average).", "In undoped crystals, on 33 energies (of 350 meV per formula unit on average), the differences from the RPA are 3% for r²SCAN+rVV10, 5% for r²SCAN, 9% for PBEsol, 6% for LDA and 4% for HSE06.", "A doped cell's stress-free phases are searched twice, the second time harder. So a lower form may remain.", "Another quasi-random arrangement of the dopants changed 36 energies between phases by 5% on average, and 27 meV per formula unit at most."], "energy_over_the_wurtzite_phase_meV_per_formula_unit": {"layered hexagonal (held flat)": {"r²SCAN+rVV10": 372.8, "r²SCAN": 375.5, "PBEsol": 331.6, "LDA": 336.9, "HSE06": 366.2, "methods_agree_on_the_sign": "yes"}, "rock salt": {"r²SCAN+rVV10": 406.4, "r²SCAN": 438.0, "PBEsol": 326.7, "LDA": 319.9, "HSE06": 402.0, "methods_agree_on_the_sign": "yes"}, "zinc blende": {"r²SCAN+rVV10": 45.5, "r²SCAN": 52.0, "PBEsol": 26.8, "LDA": 20.8, "HSE06": 47.5, "methods_agree_on_the_sign": "yes"}}, "lowest_of_these": {"r²SCAN+rVV10": "wurtzite", "r²SCAN": "wurtzite", "PBEsol": "wurtzite", "LDA": "wurtzite", "HSE06": "wurtzite"}, "changes": {"from": "AlN with B on 16.7% of the cation sites, stress-free", "the wurtzite phase's own energy, in meV per formula unit": {"r²SCAN+rVV10": -5.1, "r²SCAN": -11.3, "PBEsol": 11.8, "LDA": 17.9, "HSE06": -3.0, "methods_agree_on_the_sign": "no"}, "the layered hexagonal (held flat) phase's energy over the wurtzite phase's, in meV per formula unit": {"r²SCAN+rVV10": 75.0, "r²SCAN": 77.1, "PBEsol": 50.2, "LDA": 46.8, "HSE06": 67.1, "methods_agree_on_the_sign": "yes"}, "the rock salt phase's energy over the wurtzite phase's, in meV per formula unit": {"r²SCAN+rVV10": 5.1, "r²SCAN": 11.4, "PBEsol": -11.8, "LDA": -17.9, "HSE06": 3.0, "methods_agree_on_the_sign": "no"}, "the zinc blende phase's energy over the wurtzite phase's, in meV per formula unit": {"r²SCAN+rVV10": 5.2, "r²SCAN": 11.3, "PBEsol": -11.8, "LDA": -17.9, "HSE06": 3.0, "methods_agree_on_the_sign": "no"}, "the wurtzite phase's gap, in eV": {"r²SCAN+rVV10": -1.11, "r²SCAN": -1.13, "PBEsol": -0.96, "LDA": -1.19, "HSE06": -1.12, "methods_agree_on_the_sign": "yes"}, "the wurtzite phase's last filled and first empty levels, in eV": {"HSE06": [0.65, -0.47]}}, "phases": {"wurtzite": {"search": "PET-MAD relaxed 51 starts, of which 51 kept this phase, and r²SCAN+rVV10 refined 3.", "r²SCAN+rVV10": {"a_A": 3.077, "c_A": 4.82, "c_over_a": 1.566, "mean_u": 0.375, "least_and_most_buckling_of_a_column_A": [0.51, 0.77], "volume_per_cation_site_A3": 19.77, "by_element": {"Al": {"coordination": 4.0, "bond_A": 1.882, "bader_charge_e": 2.5}, "B": {"coordination": 3.0, "bond_A": 1.513, "bader_charge_e": 2.25}, "N": {"coordination": 3.3, "bond_A": 1.769, "bader_charge_e": -2.46}}}, "r²SCAN": {"a_A": 3.082, "c_A": 4.825}, "PBEsol": {"a_A": 3.085, "c_A": 4.829}, "LDA": {"a_A": 3.06, "c_A": 4.794}, "gap_eV": {"r²SCAN+rVV10": 3.88, "r²SCAN": 3.87, "PBEsol": 3.27, "LDA": 3.29, "HSE06": 4.64}}, "layered hexagonal (held flat)": {"r²SCAN+rVV10": {"a_A": 3.184, "c_A": 4.439, "c_over_a": 1.394, "mean_u": 0.5, "least_and_most_buckling_of_a_column_A": [0.0, 0.0], "volume_per_cation_site_A3": 19.48, "by_element": {"Al": {"coordination": 3.9, "bond_A": 1.882, "bader_charge_e": 2.51}, "B": {"coordination": 3.2, "bond_A": 1.554, "bader_charge_e": 2.23}, "N": {"coordination": 3.5, "bond_A": 1.796, "bader_charge_e": -2.46}}}, "r²SCAN": {"a_A": 3.182, "c_A": 4.496}, "PBEsol": {"a_A": 3.2, "c_A": 4.395}, "LDA": {"a_A": 3.179, "c_A": 4.329}, "gap_eV": {"r²SCAN+rVV10": 3.09, "r²SCAN": 3.07, "PBEsol": 2.5, "LDA": 2.71, "HSE06": 3.83}, "last_filled_and_first_empty_levels'_shifts_from_the_wurtzite_phase_eV": {"HSE06": [0.37, -0.43]}}, "rock salt": {"search": "PET-MAD relaxed 67 starts, of which 67 kept this phase, and r²SCAN+rVV10 refined 3.", "r²SCAN+rVV10": {"a_A": 4.041, "volume_per_cation_site_A3": 16.5, "by_element": {"Al": {"coordination": 5.6, "bond_A": 2.008, "bader_charge_e": 2.54}, "B": {"coordination": 2.9, "bond_A": 1.488, "bader_charge_e": 2.26}, "N": {"coordination": 3.7, "bond_A": 1.786, "bader_charge_e": -2.49}}}, "r²SCAN": {"a_A": 4.047}, "PBEsol": {"a_A": 4.05}, "LDA": {"a_A": 4.015}, "gap_eV": {"r²SCAN+rVV10": 3.81, "r²SCAN": 3.85, "PBEsol": 3.11, "LDA": 3.1, "HSE06": 4.56}, "last_filled_and_first_empty_levels'_shifts_from_the_wurtzite_phase_eV": {"HSE06": [-0.05, -0.14]}}, "zinc blende": {"search": "PET-MAD relaxed 51 starts, of which 51 kept this phase, and r²SCAN+rVV10 refined 2.", "r²SCAN+rVV10": {"a_A": 4.246, "volume_per_cation_site_A3": 19.14, "by_element": {"Al": {"coordination": 4.0, "bond_A": 1.877, "bader_charge_e": 2.49}, "B": {"coordination": 3.9, "bond_A": 1.655, "bader_charge_e": 2.18}, "N": {"coordination": 3.7, "bond_A": 1.817, "bader_charge_e": -2.44}}}, "r²SCAN": {"a_A": 4.251}, "PBEsol": {"a_A": 4.254}, "LDA": {"a_A": 4.221}, "gap_eV": {"r²SCAN+rVV10": 3.73, "r²SCAN": 3.77, "PBEsol": 3.01, "LDA": 3.07, "HSE06": 4.39}, "last_filled_and_first_empty_levels'_shifts_from_the_wurtzite_phase_eV": {"HSE06": [-0.8, -1.05]}}}, "r²SCAN+rVV10_structure_of_the_wurtzite_phase": {"cell_A": [[9.232, 0.0, 0.0], [0.0, 10.661, 0.0], [0.0, 0.0, 9.641]], "fractional_positions": {"Al": "0.9930 0.0016 0.9988; 0.1640 0.2479 0.9992; 0.9991 0.1657 0.2511; 0.1700 0.4147 0.2455; 0.0009 0.9973 0.4990; 0.1687 0.2517 0.5040; 0.9968 0.1677 0.7487; 0.1704 0.4245 0.7558; 0.9983 0.6702 0.2224; 0.1657 0.9138 0.2344; 0.0006 0.5033 0.4972; 0.1684 0.7499 0.4944; 0.0124 0.6651 0.7629; 0.1737 0.9212 0.7592; 0.3307 0.1667 0.2466; 0.5059 0.4110 0.2320; 0.3345 0.9986 0.4984; 0.5008 0.2514 0.5013; 0.3397 0.1638 0.7576; 0.4966 0.4247 0.7557; 0.3379 0.6629 0.2327; 0.4955 0.9207 0.2348; 0.3362 0.5027 0.4968; 0.5014 0.7517 0.4956; 0.3375 0.6762 0.7613; 0.5039 0.9149 0.7621; 0.8181 0.2469 0.9987; 0.6687 0.1622 0.2420; 0.8393 0.4196 0.2297; 0.6650 0.9989 0.4979; 0.8316 0.2520 0.4953; 0.6610 0.1640 0.7555; 0.8293 0.4172 0.7530; 0.6650 0.5111 0.9945; 0.6636 0.6717 0.2322; 0.8308 0.9175 0.2410; 0.6677 0.5026 0.4891; 0.8373 0.7495 0.4945; 0.6761 0.6716 0.7519; 0.8307 0.9133 0.7535", "B": "0.0736 0.5190 0.0175; 0.1968 0.7164 0.0146; 0.2962 0.0235 0.0168; 0.4997 0.1887 0.0208; 0.3425 0.4633 0.0159; 0.4616 0.7934 0.0167; 0.6548 0.9850 0.0109; 0.7881 0.7727 0.0107", "N": "0.9974 0.0003 0.1911; 0.1650 0.2487 0.1913; 0.0020 0.1669 0.4458; 0.1684 0.4182 0.4382; 0.0001 0.9982 0.6962; 0.1712 0.2523 0.7034; 0.9902 0.1704 0.9423; 0.1875 0.4241 0.9576; 0.0146 0.5014 0.1617; 0.1729 0.7472 0.1670; 0.0017 0.6677 0.4218; 0.1688 0.9161 0.4312; 0.0003 0.5001 0.6928; 0.1706 0.7553 0.6897; 0.0765 0.6421 0.9493; 0.1800 0.9596 0.9478; 0.3266 0.0047 0.1709; 0.5007 0.2385 0.1665; 0.3345 0.1671 0.4395; 0.4996 0.4143 0.4292; 0.3404 0.0002 0.6917; 0.4994 0.2550 0.6967; 0.3512 0.1536 0.9586; 0.4759 0.4510 0.9456; 0.3366 0.4929 0.1700; 0.4949 0.7566 0.1668; 0.3362 0.6666 0.4274; 0.4986 0.9180 0.4291; 0.3322 0.5091 0.6904; 0.5059 0.7518 0.6902; 0.3383 0.7255 0.9509; 0.5238 0.9076 0.9571; 0.6646 0.9969 0.1731; 0.8329 0.2485 0.1916; 0.6641 0.1657 0.4355; 0.8378 0.4193 0.4297; 0.6665 0.9990 0.6913; 0.8279 0.2484 0.6902; 0.6407 0.1412 0.9561; 0.8057 0.4048 0.9383; 0.6681 0.5032 0.1877; 0.8292 0.7555 0.1639; 0.6676 0.6714 0.4285; 0.8320 0.9168 0.4352; 0.6647 0.5045 0.6862; 0.8460 0.7490 0.6891; 0.7097 0.6765 0.9422; 0.8128 0.9100 0.9534"}}, "run_times": ["one phase's search with PET-MAD, and its r²SCAN+rVV10 relaxations in our DFT code, 4 runs (96 atoms): 166 to 490 s each on 8 vCPUs (AMD EPYC).", "one phase's search with PET-MAD, and its r²SCAN+rVV10 relaxations in our DFT code, 2 runs (96 atoms): 127 to 226 s each on 4 vCPUs (AMD EPYC).", "one route's r²SCAN+rVV10 relaxations and elastic bands in our DFT code, with starts and steps from PET-MAD (96 atoms): 3,181 s on 8 vCPUs (Intel Xeon).", "r²SCAN+rVV10 single points in our DFT code, with a search for lower electronic states and Bader charges (96 atoms): 894 s on 8 vCPUs (Intel Xeon).", "the phases, bands and saddle relaxed again in r²SCAN, in our DFT code, with steps from PET-MAD (96 atoms): 551 s on 8 vCPUs (Intel Xeon).", "r²SCAN single points in our DFT code, with a search for lower electronic states (96 atoms): 103 s on 8 vCPUs (AMD EPYC 9755).", "the phases, bands and saddle relaxed again in PBEsol, in our DFT code, with steps from PET-MAD (96 atoms): 599 s on 8 vCPUs (AMD EPYC).", "PBEsol single points in our DFT code, with a search for lower electronic states (96 atoms): 32 s on 8 vCPUs (AMD EPYC).", "the phases, bands and saddle relaxed again in LDA, in our DFT code, with steps from PET-MAD (96 atoms): 587 s on 8 vCPUs (AMD EPYC).", "LDA single points in our DFT code, with a search for lower electronic states (96 atoms): 76 s on 8 vCPUs (AMD EPYC).", "HSE06 single points in our DFT code, with a search for lower electronic states (96 atoms): 662 s on 16 vCPUs (Intel Xeon)."]}